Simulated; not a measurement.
{"formula": "CoGeIrO6", "space_group": "P-31c", "property": "a calculation that gave no result", "of": {"calculation": "magnetocrystalline anisotropy", "settings": {"functional": "r2SCAN", "self-consistent": false}}, "method": {"name": "magnetocrystalline anisotropy, for the crystal as relaxed in r²SCAN+U (U = 2.3 eV on Co)", "program": "dft"}, "notes": ["The remaining notes are on the crystal's structure and ground state.", "The magnetic orders were compared without spin–orbit coupling, which is strong on Ir, and can change which is lowest.", "r²SCAN+U can choose the wrong magnetic order, or give one to a crystal that really has none."], "caution": "The crystal's structure or ground state is in some doubt; see the notes after the results.", "structure": {"cell": {"a": 4.986, "c": 8.716}, "sites": [["Co", "2b", 0, 0, 0], ["Ge", "2c", "1/3", "2/3", 0.25], ["Ir", "2d", "2/3", "1/3", 0.25], ["O", "12i", 0.0059, 0.3561, 0.1329]], "relaxed_in": "r²SCAN+U (U = 2.3 eV on Co)", "starting_structure": "a calculated one from the Alexandria database"}, "ground_state": {"method": "r²SCAN+U", "program": "dft", "energy_above_hull_meV_per_atom": 89, "magnetic_order": "antiferromagnetic", "kind_of_order_is_decided_in_this_method": false}, "notes_on_the_results": {"notes": ["The anisotropy is not settled, since the spins' response to spin–orbit coupling comes out unstable. An unstable response may be the method's fault, or the calculated collinear order may be no minimum.", "The remaining notes are on the crystal's structure and ground state.", "The magnetic order is undecided, since the states that were compared may fill their orbitals differently.", "In its magnetic order, a distortion strains the crystal by up to 0.3%, which is averaged out in the structure that is given.", "The ground state's band edges weren't searched for again with spin–orbit coupling, so its gap with that may be too wide.", "The crystal has moments on Ir, which has no U, and in our tests on such compounds so narrow a gap in r²SCAN+U was typically a seventh of HSE06's."]}, "run_times": {"this_calculation": ["r²SCAN single point with force-theorem magnetic anisotropy, stopped by an error, 3 runs (36 atoms, 54 k-points, spin-polarised): 2.3 to 4.6 min each on 16 vCPUs (AMD EPYC), summing to 10 min."]}}